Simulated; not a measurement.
{"formula": "TcBr4", "space_group": "P2/c", "property": "effective masses", "method": {"name": "r²SCAN+rVV10 without spin–orbit coupling or phonons, as the bare bands' conductivity masses, averaged over each edge's carriers at 300 K", "program": "The DFT code and BoltzTraP2 26.3.1"}, "notes": ["A carrier's mass is the harmonic mean over directions.", "The distance to the next band is the least at one k-point, among the states within 0.1 eV of the edge.", "The moments are held in their order, which a real crystal may have lost at 300 K. Another order, even of nearly the same energy, can halve or double a heavy mass.", "The remaining notes are on the crystal's structure and ground state.", "Without a U, the gap in r²SCAN+rVV10 of a compound with moments on an open d shell can be several times too narrow.", "r²SCAN+rVV10 can choose the wrong magnetic order, or give one to a crystal that really has none."], "caution": "Some of these results are doubtful; see the notes after them.", "structure": {"cell": {"a": 6.429, "b": 7.433, "c": 6.347, "beta": 108.59}, "sites": [["Tc", "2e", 0, 0.1417, 0.25], ["Br", "4g", 0.2331, 0.1176, 0.9959], ["Br", "4g", 0.2478, 0.3614, 0.4744]], "relaxed_in": "r²SCAN+rVV10", "starting_structure": "a calculated one from the Open Quantum Materials Database"}, "values": {"electron_mass_mₑ": 3.0, "electron_masses_by_direction_mₑ": {"along c": 1.1, "along b": 13, "normal to the bc plane": 22}, "electron_density_of_states_mass_mₑ": 4.1, "effective_density_of_conduction_states_at_300_K_per_cm3": 2.1e+20, "distance_to_the_next_conduction_band_of_its_spin_eV": 0.0, "hole_mass_mₑ": 4.2, "hole_masses_by_direction_mₑ": {"at 2° from c": 2.3, "at 2° from the normal to the bc plane": 6.4, "along b": 7.7}, "hole_density_of_states_mass_mₑ": 6.9, "effective_density_of_valence_states_at_300_K_per_cm3": 4.6e+20, "distance_to_the_next_valence_band_of_its_spin_eV": 0.0}, "ground_state": {"method": "r²SCAN+rVV10", "program": "dft", "energy_above_hull_meV_per_atom": 0, "magnetic_order": "antiferromagnetic"}, "notes_on_the_results": {"notes": ["The magnetic cell is twice as large as the crystal's primitive cell. That folds the bands, so the next band can be the same one, brought from another wavevector."], "on_the_method": {"known_error": "We have no test on magnets or on bands as narrow as its electrons' and holes', whose masses depend strongly on the functional, and whose real carriers often hop as small polarons."}}, "run_times": {"this_property": ["r²SCAN+rVV10 single point with band energies, 5 runs (20 atoms, 64 k-points, spin-polarised): from 25 s (bands at 33 k-points) to 1.7 min (bands at 320 k-points) on 16 vCPUs (Intel Xeon), summing to 6.7 min.", "BoltzTraP2, band interpolation and Boltzmann transport (20 atoms, 28 bands, 499 irreducible k-points): 8 s on 4 vCPUs (Intel Xeon).", "Together these used 1.8 vCPU-hours."]}}